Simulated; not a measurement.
{"formula": "Bi5Al3Br12", "space_group": "R-3c", "property": "refractive index and optical absorption", "method": {"name": "r²SCAN with spin–orbit coupling, by independent particles, with the shift that would give HSE06's gap without the coupling, and without excitons, local fields or phonons", "program": "dft", "known_error": "In our tests it missed 15 measured gaps of compounds of Tl, Pb or Bi by 0.4 eV on average, mostly too low, and eight refractive indices were 4% too high."}, "notes": ["Each transition is smeared by 0.1 eV, which limits how well an onset is placed.", "The remaining notes are on the crystal's structure and ground state.", "Without spin–orbit coupling, the gap in r²SCAN+rVV10 of a compound of Pb, Bi or Po can be far wider than the real one, as it is in PbTe and Bi₂Te₃.", "With spin–orbit coupling a gap in r²SCAN+rVV10 is usually too narrow, so it needn't be nearer the real one than the gap without."], "caution": "Some of these results are doubtful; see the notes after them.", "structure": {"cell": {"a": 12.253, "c": 30.923}, "sites": [["Bi", "12c", 0, 0, 0.173], ["Bi", "18e", 0.1536, 0, 0.25], ["Al", "18e", 0.5204, 0, 0.25], ["Br", "36f", 0.0097, 0.4178, 0.189], ["Br", "36f", 0.0541, 0.2153, 0.4066]], "relaxed_in": "r²SCAN+rVV10", "starting_structure": "a calculated one from the Materials Project"}, "values": {"refractive_index_at_long_wavelengths": 2.34, "electronic_permittivity": 5.48, "refractive_index_at_589_nm": 2.42, "refractive_index_at_589_nm_by_polarisation": {"across c": 2.21, "along c": 2.79}, "birefringence_at_long_wavelengths": 0.193, "birefringence_at_589_nm": 0.574, "abbe_number": null, "onset_of_direct_absorption_at_1_per_μm_eV": 1.84, "onset_above_band_gap_eV": 0.02, "onset_of_direct_absorption_at_10_per_μm_eV": 2.67, "direct_absorption_at_589_nm_per_μm": 3.4, "efficiency_of_an_ideal_solar_cell_0.5_μm_thick_by_direct_absorption_percent": 21.0}, "ground_state": {"method": "r²SCAN+rVV10", "program": "dft", "energy_above_hull_meV_per_atom": 14, "magnetic_order": "none"}, "notes_on_the_results": {"notes": ["Every transition is moved up by 0.37 eV, which without the coupling would make the least direct gap 2.21 eV, as in HSE06. The coupling narrows r²SCAN's least direct gap by 0.37 eV, to 1.48 eV, which the shift makes 1.84 eV. It narrows r²SCAN's band gap by 0.37 eV, and the same change turns the 2.19 eV in HSE06 into 1.83 eV.", "The absorption at 589 nm is rough: near that height above the edge, a sum on this k-mesh without the coupling is up to 70% off the converged absorption. The absorption that is given below without the coupling is the converged one.", "The polarisations' onsets lie close together: their spread, from where one reaches 1 per μm to where all do, is 0.01 eV.", "Up to 9 eV, the mean ε₂, smoothed by 0.1 eV, has 8 peaks, of which the lowest in energy and the most prominent are 1.3 at 2.0 eV, 5.3 at 2.8 eV, 7.2 at 3.9 eV and 5.8 at 4.9 eV.", "Light of 589 nm lies above the direct gap, so the index there is the real part of a complex one, which we haven't tested and which can change fast with the wavelength. The mean index rises by 0.3011 from 656 to 486 nm, for an Abbe number of 4.7, which doesn't count, since the crystal absorbs at or near those wavelengths.", "Sunlight (AM1.5G) offers 18.9 mA/cm² above the band gap of 1.83 eV, of which a film 500 nm thick on a mirror, with no reflection at its front, absorbs 15.0. With only the radiative loss of a perfect absorber with that gap, a film's efficiency would be 21.0%.", "Without the coupling, by the same functional and shift, absorption would reach 1 per μm at 2.21 eV, which is 0.02 eV above its band gap of 2.19 eV; the index at 589 nm would be 2.85; a film's efficiency would be 18.1%.", "The remaining notes are on the crystal's structure and ground state.", "The ground state's band edges weren't searched for again with spin–orbit coupling, so its gap with that may be too wide."]}, "run_times": {"this_property": ["r²SCAN single point (40 atoms, 2×2×2 k-mesh): 28 s on 4 vCPUs (AMD EPYC).", "r²SCAN single point (40 atoms, 3×3×3 k-mesh): 12 s on 16 vCPUs (AMD EPYC).", "r²SCAN single point with band energies, 2 runs (40 atoms, 2×2×2 k-mesh): 28 s (bands at 26 k-points) and 29 s (bands at 31 k-points) on 16 vCPUs (AMD EPYC).", "HSE06 single point with band energies (40 atoms, 4 k-points, bands at 3 k-points): 47 s on 32 vCPUs (AMD EPYC).", "r²SCAN+SOC single point with band energies (40 atoms, 2×2×2 k-mesh, with a search for the band edges over many further k-points): 40 s on 16 vCPUs (AMD EPYC).", "r²SCAN+SOC single point with independent-particle optics (40 atoms, 3×3×3 k-mesh, 6×6×6 k-mesh for the optics, 794 bands): 13 min on 16 vCPUs (AMD EPYC).", "r²SCAN single point with independent-particle optics (40 atoms, 3×3×3 k-mesh, 6×6×6 k-mesh for the optics, 397 bands): 2.0 min on 16 vCPUs (AMD EPYC).", "r²SCAN single point with independent-particle optics (40 atoms, 16 k-points, 397 bands, k·p interpolation between the k-points): 3.1 min on 4 vCPUs (AMD EPYC).", "Together these used 5.2 vCPU-hours."]}}